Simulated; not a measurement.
{"formula": "Hf2TaRu5B2", "space_group": "P4/mbm", "property": "orbital make-up of the electronic states", "method": {"name": "r²SCAN, with Löwdin's projections of the states", "program": "our DFT code", "known_error": "In our tests on 61 crystals, our DFT code and VASP agreed within 0.05 eV on a centre and 1 point on a share nine times in ten, but another choice of orbitals often changes a share by 10 to 60% of itself, and typically moves a centre by 0.1 eV, or by 0.3 for an early metal's d and 0.7 for a metal's p."}, "notes": ["Our DFT code projects the states on free atoms' orbitals, made orthogonal by Löwdin's method, and our own script averages over energy, so counts and shares are approximate.", "A shell's centre is the mean energy of the middle 80% of its filled states, over all its element's atoms, and its marks are the means around their 10% and 90% points. Its count includes its share of the bonds, so a formally empty shell has one too.", "Energies are from the Fermi level, and states are counted down to −12 eV, or −17 for Hf 5d, Ta 5d and B 2p. A shell may have gaps between its marks, so its centre is a mean and needn't be a level. Weight in a distant band can pull a mark far out, and the centre too.", "Densities of states are of both spins, and are converged to about 5%, except beside narrow peaks and in dips. Those at the Fermi level are averaged over about 0.1 eV, so beside a steep edge they take in its tail.", "The rest of the states lies in shells that aren't named, such as most elements' outer s, or in no orbital, as between the atoms. Most metals' empty p shells aren't projected on, so their neighbours' counts and shares take in part of that weight.", "These states are calculated without spin–orbit coupling, which would split Hf 5d and Ta 5d."], "structure": {"cell": {"a": 9.412, "c": 3.083}, "sites": [["Hf", "4g", 0.1759, 0.6759, 0], ["Ta", "2a", 0, 0, 0], ["Ru", "2c", 0, 0.5, 0.5], ["Ru", "8j", 0.0704, 0.2179, 0.5], ["B", "4g", 0.3789, 0.8789, 0]], "relaxed_in": "r²SCAN", "starting_structure": "a calculated one from the Alexandria database"}, "values": {"filled_shells": {"Hf 5d": {"electrons_per_atom": 2.8, "centre_eV": -2.63, "lower_mark_eV": -5.6, "upper_mark_eV": -0.6}, "Ta 5d": {"electrons_per_atom": 3.7, "centre_eV": -2.93, "lower_mark_eV": -4.9, "upper_mark_eV": -1.0}, "Ru 4d": {"electrons_per_atom": 7.3, "centre_eV": -2.7, "lower_mark_eV": -5.2, "upper_mark_eV": -0.8}, "B 2p": {"electrons_per_atom": 2.4, "centre_eV": -4.07, "lower_mark_eV": -6.0, "upper_mark_eV": -1.2}}, "states_at_the_fermi_level_per_eV_per_atom": 0.3, "mean_states_per_eV_per_atom_in_ranges_from_the_fermi_level": {"−1.5 to 0 eV": 0.9, "−0.3 to 0 eV": 0.54, "0 to 0.3 eV": 0.19, "0 to 1.5 eV": 0.24}, "shares_at_the_fermi_level_percent": {"Ru 4d": 51, "Hf 5d": 16, "B 2p": 8, "Ta 5d": 6, "the rest": 19}, "states_at_the_fermi_level_per_eV_per_atom_of_its_element": {"Hf 5d": 0.24, "Ta 5d": 0.18, "Ru 4d": 0.3, "B 2p": 0.12}}, "ground_state": {"method": "r²SCAN", "program": "our DFT code", "energy_above_hull_meV_per_atom": 0, "magnetic_order": "none"}, "notes_on_the_results": {"notes": ["Within 1.5 eV of the Fermi level the density of states, per eV and atom and averaged over about 0.1 eV, is highest (1.23) at −1.25 eV. Within 1.5 eV of the Fermi level it is lowest (0.100) at +0.80 eV."]}, "run_times": {"this_property": ["Our DFT code, r²SCAN single point with density of states (20 atoms, 192 k-points, 1,029-point k-mesh for the density of states): 34 s on 16 vCPUs (AMD EPYC)."]}}